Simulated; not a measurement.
{"formula": "Li8CdTl3", "space_group": "Cm", "property": "electric field gradients and quadrupole couplings", "method": {"name": "r²SCAN", "program": "dft", "known_error": "In our tests on 74 crystals, 83 quadrupole couplings of various elements lay typically 10% from the measured ones, and within 25% four times in five, though small ones can be far off."}, "notes": ["The gradients are for atoms at rest. Vzz is the tensor's principal value of largest size. A coupling is the size of eQVzz/h, for the isotope's tabulated quadrupole moment Q (Stone, IAEA, INDC(NDS)-0833, 2021). A site's number counts its element's sites in the structure's order.", "Spin–orbit coupling is left out, which can move the gradients at and beside Tl. In our tests it moved some heavy elements' by next to nothing, and Bi's in Bi₂Se₃ by over half.", "We haven't compared a gradient at Tl1 and Tl2 with measurement, so the known error doesn't cover it."], "caution": "Some of these results are doubtful; see the notes after them.", "structure": {"cell": {"a": 9.399, "b": 9.499, "c": 5.554, "beta": 114.87}, "sites": [["Li", "2a", -0.0039, 0, 0.004], ["Li", "2a", 0.1694, 0, 0.6858], ["Li", "2a", 0.5, 0, 1], ["Li", "2a", 0.6688, 0, 0.6901], ["Li", "4b", 0.0815, 0.2514, 0.3439], ["Li", "4b", 0.4111, 0.2488, 0.6609], ["Cd", "2a", 0.3363, 0, 0.3526], ["Tl", "2a", 0.8383, 0, 0.3657], ["Tl", "4b", 0.2424, 0.2466, 0.9882]], "relaxed_in": "r²SCAN", "starting_structure": "a calculated one from the Alexandria database"}, "values": {"sites": {"Li1": {"Vzz_1e21_V_per_m2": -0.02}, "Li2": {"Vzz_1e21_V_per_m2": -0.01}, "Li3": {"Vzz_1e21_V_per_m2": -0.02}, "Li4": {"Vzz_1e21_V_per_m2": -0.02}, "Li5": {"Vzz_1e21_V_per_m2": 0.02}, "Li6": {"Vzz_1e21_V_per_m2": -0.02}, "Cd": {"Vzz_1e21_V_per_m2": 4.04, "asymmetry": 0.25}, "Tl1": {"Vzz_1e21_V_per_m2": -4.98, "asymmetry": 0.63}, "Tl2": {"Vzz_1e21_V_per_m2": -4.98, "asymmetry": 0.23}}}, "ground_state": {"method": "r²SCAN", "program": "dft", "energy_above_hull_meV_per_atom": 11, "magnetic_order": "none"}, "notes_on_the_results": {"notes": ["At Cd, Tl1 and Tl2, a coarser mesh of k-points may change the gradient by up to a quarter, or by 0.04 × 10²¹ V/m² where it is small.", "At Li1 the asymmetry comes out as 0.45, with Vzz along its bonds to Li and Tl, and 7Li's coupling and highest NQR line as 0.015 and 0.008 MHz. Only Vzz is given as a value, and it shows only that the gradient is near zero, since in a metal so small a one may be mostly the k-mesh's noise.", "At Li2 the asymmetry comes out as 0.55, with Vzz at 79° to its shortest bond (to Tl), and 7Li's coupling and highest NQR line as 0.0087 and 0.0046 MHz. Only Vzz is given as a value, and it shows only that the gradient is near zero, since in a metal so small a one may be mostly the k-mesh's noise.", "At Li3 the asymmetry comes out as 0.55, with Vzz at 85° to its shortest bond (to Li), and 7Li's coupling and highest NQR line as 0.023 and 0.012 MHz. Only Vzz is given as a value, and it shows only that the gradient is near zero, since in a metal so small a one may be mostly the k-mesh's noise.", "At Li4 the asymmetry comes out as 0.54, with Vzz along b, and 7Li's coupling and highest NQR line as 0.015 and 0.008 MHz. Only Vzz is given as a value, and it shows only that the gradient is near zero, since in a metal so small a one may be mostly the k-mesh's noise.", "At Li5 the asymmetry comes out as 0.37, with Vzz at 75° to its shortest bond (to Li), and 7Li's coupling and highest NQR line as 0.02 and 0.01 MHz. Only Vzz is given as a value, and it shows only that the gradient is near zero, since in a metal so small a one may be mostly the k-mesh's noise.", "At Li6 the asymmetry comes out as 0.34, with Vzz at 47° to its shortest bond (to Tl), and 7Li's coupling and highest NQR line as 0.016 and 0.008 MHz. Only Vzz is given as a value, and it shows only that the gradient is near zero, since in a metal so small a one may be mostly the k-mesh's noise."]}, "run_times": {"this_property": ["r²SCAN single point with electric field gradients, 2 runs (12 atoms): 7 s (441 k-points) and 27 s (864 k-points) on 16 vCPUs."]}}